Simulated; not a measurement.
{"formula": "Cs2MgCdAs2", "space_group": "P-4m2", "property": "spin–orbit splittings at the band edges", "method": {"name": "r²SCAN with spin–orbit coupling", "program": "dft", "known_error": "In our tests on 11 semiconductors with no atom heavier than tellurium, r²SCAN's split-off energies were typically 5% under the measured ones (in Carrier and Wei, arXiv:cond-mat/0403409), while its gaps are usually too narrow, and its spin splittings have had only one test against measurement (Sakano et al., arXiv:1205.3005)."}, "notes": ["The bands, and so the gap, were made self-consistent with spin–orbit coupling, with no atom moved."], "caution": "The crystal's structure or ground state is in some doubt; see the notes after the results.", "values": {"r²SCAN_gap_without_the_coupling_eV": 1.01, "r²SCAN_gap_with_the_coupling_eV": 0.92, "valence_top_at": "Z", "conduction_bottom_at": "Γ", "valence_spin_splitting_meV": 0, "valence_spin_splitting_coefficient_α_eV_Å": "under 0.05", "conduction_spin_splitting_meV": 0, "conduction_spin_splitting_coefficient_α_eV_Å": "under 0.05"}, "structure": {"cell": {"a": 4.613, "c": 8.592}, "sites": [["Cs", "2g", 0, 0.5, 0.3577], ["Mg", "1a", 0, 0, 0], ["Cd", "1b", 0.5, 0.5, 0], ["As", "2g", 0, 0.5, 0.823]], "relaxed_in": "r²SCAN+rVV10", "starting_structure": "a calculated one from the Open Quantum Materials Database"}, "ground_state": {"method": "r²SCAN+rVV10", "program": "dft", "energy_above_hull_meV_per_atom": 0, "magnetic_order": "none"}, "notes_on_the_results": {"notes": ["Without the coupling, neither edge is a threefold level that lies clear of the other bands, so no split-off energy is given.", "Spins at the valence edge: the band's two branches lie within 1 meV of each other. Near Z they have no splitting that is linear in k, or one with a coefficient under 0.05 eV Å. The fit gives about 0.020, which is too small to be resolved here.", "Spins at the conduction edge: the band's two branches lie within 1 meV of each other. Near Γ they have no splitting that is linear in k, or one with a coefficient under 0.05 eV Å. The fit gives about 0.042, which is too small to be resolved here.", "The remaining notes are on the crystal's structure and ground state.", "At its size, the gap in r²SCAN+rVV10 is typically 20 to 40% too narrow, by our tests, and can be under half the real one."]}, "run_times": {"this_property": ["r²SCAN single point, 2 runs (6 atoms): 10 s (75 k-points) and 18 s (192 k-points) on 4 vCPUs (Intel Xeon).", "r²SCAN single point with band energies, 2 runs (6 atoms, 75 k-points): 9 s (bands at 12 k-points) and 24 s (bands at 59 k-points) on 4 vCPUs (Intel Xeon).", "r²SCAN+SOC single point with band energies (6 atoms, 75 k-points, with a search for the band edges over many further k-points): 34 s on 16 vCPUs (Intel Xeon).", "Together these used 13 vCPU-minutes."]}}